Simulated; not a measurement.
{"formula": "CsAuPSeS2", "space_group": "C2/m", "property": "orbital make-up of the electronic states", "method": {"name": "r²SCAN+rVV10, with Löwdin's projections of the states", "program": "our DFT code", "known_error": "In our tests on 61 crystals, our DFT code and VASP agreed within 0.05 eV on a centre and 1 point on a share nine times in ten, but another choice of orbitals often changes a share by 10 to 60% of itself, and typically moves a centre by 0.1 eV, or by 0.3 for an early metal's d and 0.7 for a metal's p."}, "notes": ["Our DFT code projects the states on free atoms' orbitals, made orthogonal by Löwdin's method, and our own script averages over energy, so counts and shares are approximate.", "A shell's centre is the mean energy of the middle 80% of its filled states, over all its element's atoms, and its marks are the means around their 10% and 90% points. Its count includes its share of the bonds, so a formally empty shell has one too.", "Energies are from the valence-band top, and states are counted down to −12 eV, or −17 for Cs 5p, P 3p, Se 4p and S 3p. A shell may have gaps between its marks, so its centre is a mean and needn't be a level. Weight in a distant band can pull a mark far out, and the centre too.", "The shares of the highest filled and the lowest empty state are means over any states that are degenerate with them. Those within 0.3 eV can differ, since a flatter band nearby can outweigh that state.", "The empty d shell of Cs isn't projected on, so the other atoms' shares take in part of that weight.", "These states are calculated without spin–orbit coupling, which would split Au 5d, Cs 5p and Se 4p.", "The remaining notes are on the crystal's structure and ground state.", "The gap in r²SCAN+rVV10 is typically 20 to 30% too narrow, by our tests."], "caution": "Some of these results are doubtful; see the notes after them.", "values": {"filled_shells": {"Cs 5p": {"electrons_per_atom": 6.0, "centre_eV": -7.47, "lower_mark_eV": -7.6, "upper_mark_eV": -6.9}, "Au 5d": {"electrons_per_atom": 9.6, "centre_eV": -3.07, "lower_mark_eV": -4.9, "upper_mark_eV": -1.7}, "P 3p": {"electrons_per_atom": 3.0, "centre_eV": null, "lower_mark_eV": null, "upper_mark_eV": -2.6}, "Se 4p": {"electrons_per_atom": 4.6, "centre_eV": -1.54, "lower_mark_eV": -5.4, "upper_mark_eV": -0.3}, "S 3p": {"electrons_per_atom": 4.6, "centre_eV": -3.05, "lower_mark_eV": -6.8, "upper_mark_eV": -0.8}}, "shares_within_0.3_eV_of_the_valence_band_top_percent": {"Se 4p": 59, "S 3p": 32, "Au 5d": 6, "P 3p": 1, "the rest": 3}, "shares_within_0.3_eV_of_the_conduction_band_bottom_percent": {"S 3p": 21, "Se 4p": 9, "P 3p": 9, "Au 5d": 2, "the rest": 58}, "shares_of_the_highest_filled_state_percent": {"Se 4p": 51, "S 3p": 41, "Au 5d": 6, "the rest": 2}, "shares_of_the_lowest_empty_state_percent": {"S 3p": 23, "Se 4p": 8, "P 3p": 6, "Au 5d": 3, "the rest": 61}}, "structure": {"cell": {"a": 12.534, "b": 7.245, "c": 7.954, "beta": 112.33}, "sites": [["Cs", "4i", 0.2057, 0, 0.7169], ["Au", "4g", 0, 0.2635, 0], ["P", "4i", 0.4681, 0, 0.346], ["Se", "4i", 0.284, 0, 0.2232], ["S", "8j", 0.0485, 0.262, 0.3088]], "relaxed_in": "r²SCAN+rVV10", "starting_structure": "a calculated one from the Open Quantum Materials Database"}, "ground_state": {"method": "r²SCAN+rVV10", "program": "our DFT code", "energy_above_hull_meV_per_atom": 2, "magnetic_order": "none"}, "notes_on_the_results": {"notes": ["Part of P 3p lies far down, among the s bands, which pull its lower mark down to −13.3 eV, and can pull its centre too, which comes out at −6.84 eV, so neither is given as a value.", "The highest energy at which Cs 5p holds most of the states is −7.20 eV, and the next band begins 0.35 eV above that.", "The rest of the states lies in shells that aren't named, such as most elements' outer s, or in no orbital, as between the atoms. At the conduction-band bottom it is so large that the named shells are a poor description. Most metals' empty p shells aren't projected on, so their neighbours' counts and shares take in part of that weight."]}, "run_times": {"this_property": ["Our DFT code, r²SCAN+rVV10 single point with density of states (12 atoms, 4×4×4 k-mesh, 648-point k-mesh for the density of states): 19 s on 16 vCPUs (AMD EPYC)."]}}